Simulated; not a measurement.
{"series": "Rh(CF3C(O)CC(CF3)O)(CO)2*, on the clean faces of conductors", "what_changes": "the face", "about": "These values are gathered from the members' own records, and the series may have further members that aren't given here. A pair of members is compared in the methods that have both. The methods disagree on it if two put it in opposite orders, each by more than any stated margin, and it's otherwise too close to tell if one is within that margin. Signs are counted likewise. A percentage is null where the mean size is within the margin. Agreement between methods doesn't show that they're right.", "quantities": [{"quantity": "the energy of Rh(solid) + 7 CH4(g) + 4 H2O(g) + 6 HF(g) → Rh(CF3C(O)CC(CF3)O)(CO)2* + 21 H2(g), in eV", "methods_and_checks": ["Plane-wave PAW DFT. rev-vdW-DF2 made the structures and vibrations, from starts that learned potentials proposed, and r²SCAN+rVV10, optB88-vdW and RPBE are single points on those structures. optB88-vdW is close kin to rev-vdW-DF2, so their agreement shows little, and RPBE has no dispersion, so it binds large fragments too weakly. A star marks what is adsorbed. Each fragment is alone in its cell on a clean face, where a film that grows is crowded and rough. Energies are electronic, with no zero-point energy unless they say so. Against 9 binding energies of H, O and small molecules on Ru, Rh and Ir, derived from measurements, the mean absolute error was 0.33 eV (29% of the mean size) in rev-vdW-DF2, 0.49 (43%) in r²SCAN+rVV10, 0.33 (29%) in optB88-vdW and 0.29 (25%) in RPBE. In rev-vdW-DF2, all of them were too strong. RPBE's error is mostly that of NH₃ and two alkanes, which it binds too weakly or not at all. In rev-vdW-DF2, 7 differences between them of over 0.2 eV (0.61 on average) were 25% off, and 100% had the right sign. So rev-vdW-DF2 missed our pass mark (0.2 eV and 25%, with differences under 50% off and 85% right in sign). Trends between faces are barely tested. No measured case had a halogen, a precursor or a large ligand, or was on Mo or a compound. In all 26 whole reactions that were checked against tabulated enthalpies (of metal halides, carbonyls and RuO₄), all four methods put the way from the gaseous precursor to the film too far uphill, by a mean 1.6 to 1.9 eV a molecule (47% to 57% of the mean size). Their spread doesn't show this error, and how it's shared among the steps is unknown."], "members": [{"member": "Rh(100)", "rev-vdW-DF2": 10.66, "r²SCAN+rVV10": 11.14, "optB88-vdW": 10.22, "RPBE": 14.83}, {"member": "Rh(111)", "rev-vdW-DF2": 11.52, "r²SCAN+rVV10": 12.09, "optB88-vdW": 11.03, "RPBE": 15.76}, {"member": "Rh(211)", "rev-vdW-DF2": 10.6, "r²SCAN+rVV10": 11.33, "optB88-vdW": 10.09, "RPBE": 14.32}], "agreement": {"margin": 0.05, "all methods but RPBE": {"on_each_member's_sign": {"agree": 3, "disagree": 0}, "on_each_pair's_order": {"agree": 2, "disagree": 1}}, "all methods": {"on_each_member's_sign": {"agree": 3, "disagree": 0}, "on_each_pair's_order": {"agree": 2, "disagree": 1}}, "r²SCAN+rVV10 against rev-vdW-DF2": {"on_each_member's_sign": {"agree": 3, "disagree": 0}, "on_each_pair's_order": {"agree": 2, "disagree": 1}, "mean_difference": 0.593, "mean_absolute_difference_as_percent_of_the_mean_size": 5.4, "mean_absolute_difference_in_changes_between_members_as_percent_of_their_mean_size": 27.2}, "optB88-vdW against rev-vdW-DF2": {"on_each_member's_sign": {"agree": 3, "disagree": 0}, "on_each_pair's_order": {"agree": 3, "disagree": 0}, "mean_difference": -0.48, "mean_absolute_difference_as_percent_of_the_mean_size": 4.4, "mean_absolute_difference_in_changes_between_members_as_percent_of_their_mean_size": 7.6}, "RPBE against rev-vdW-DF2": {"on_each_member's_sign": {"agree": 3, "disagree": 0}, "on_each_pair's_order": {"agree": 3, "disagree": 0}, "mean_difference": 4.04, "mean_absolute_difference_as_percent_of_the_mean_size": 37.0, "mean_absolute_difference_in_changes_between_members_as_percent_of_their_mean_size": 56.5}}}]}